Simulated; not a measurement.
{"formula": "Ca4Bi6O13", "space_group": "Amm2", "property": "surface energy and band edges", "of": {"face": "(1 0 0)", "termination": "half a plane of Bi2O2, with BiO2 at 1.67 Å beneath it as cut"}, "method": {"name": "r²SCAN on a slab", "program": "dft"}, "notes": ["The cut leaves half of one plane on each side, and a face that ends in a whole plane can have very different values.", "The cut breaks 7.7 Bi–O (2.32 to 2.41 Å) and 7.7 Ca–O (2.48 to 2.53 Å) bonds per nm², for the two new faces together.", "The slab is bare and stoichiometric. A learned potential (PET-OMat) chose its cut and starting positions, from which r²SCAN relaxed it, with its middle held.", "The values leave out spin–orbit coupling.", "The remaining notes are on the crystal's structure and ground state.", "With spin–orbit coupling a gap in r²SCAN is usually too narrow, so it needn't be nearer the real one than the gap without."], "caution": "Some of these results are doubtful; see the notes after them.", "structure": {"cell": {"a": 7.229, "b": 17.473, "c": 5.935}, "sites": [["Ca", "8f", 0.2469, 0.2147, 0], ["Bi", "4c", 0.2723, 0, 0.0707], ["Bi", "4d", 0, 0.1118, 0.5495], ["Bi", "4e", 0.5, 0.1136, 0.558], ["O", "2a", 0, 0, 0.168], ["O", "4d", 0, 0.217, 0.7156], ["O", "4e", 0.5, 0.2203, 0.706], ["O", "8f", 0.2433, 0.1536, 0.3559], ["O", "8f", 0.267, 0.0895, 0.8401]], "relaxed_in": "r²SCAN", "starting_structure": "a calculated one from the Materials Project", "slab": {"atoms": 69, "thickness_A": 21.7, "surface_cell": {"a": 5.93, "b": 9.23, "gamma": 108.8}}}, "values": {"surface_energy_J_per_m2": null, "ionisation_energy_eV": null, "electron_affinity_eV": null}, "ground_state": {"method": "r²SCAN", "program": "dft", "energy_above_hull_meV_per_atom": 4, "magnetic_order": "none"}, "notes_on_the_results": {"notes": ["More than 3.5 Å below the face, neighbouring atoms move 0.5 Å against each other as the slab relaxes, so it may no longer be a piece of this crystal. So its figures are unreliable, and none is given as a value.", "The remaining notes are on the crystal's structure and ground state.", "The crystal's relaxation began in space group Pm with 23 atoms in the primitive cell, and ended within 0.03 Å of the higher symmetry of space group Amm2.", "Without spin–orbit coupling, a wide gap in r²SCAN of an oxide of Bi is typically within about 10% of the measured edge of absorption."], "on_the_method": {"known_error": "None applies, since it gives no value."}}, "run_times": {"this_property": ["The learned potential PET-OMat, first guess at the structure, which DFT may not use (23 atoms): 9 s on 4 vCPUs (AMD EPYC).", "The learned potential PET-OMat, screening and relaxations of candidate slabs, 4 runs: from 2.4 min (at most 128 atoms, 1 face) to 10 min (at most 128 atoms, 13 faces) on 16 vCPUs (AMD EPYC), summing to 19 min.", "r²SCAN relaxation in a fixed cell, 5 runs (6 k-points, cell with vacuum): from 35 s (46 atoms, 8 steps) to 83 s (92 atoms, 7 steps) on 16 vCPUs (AMD EPYC), summing to 4.5 min.", "r²SCAN single point, 7 runs: from 18 s (46 atoms, 24 k-points) to 61 s (92 atoms, 8 k-points, cell with vacuum) on 16 vCPUs (AMD EPYC), summing to 3.9 min.", "r²SCAN single point, 2 runs (23 atoms): 29 s (40 k-points) and 33 s (48 k-points) on 4 vCPUs (AMD EPYC).", "r²SCAN single point with band energies, 2 runs (69 atoms, bands at 22 k-points, cell with vacuum): 1.7 min (8 k-points) and 1.8 min (12 k-points) on 16 vCPUs (AMD EPYC).", "r²SCAN single point with band energies (23 atoms, 24 k-points, bands at 1 k-point): 15 s on 4 vCPUs (AMD EPYC).", "HSE06 single point with band energies (23 atoms, 24 k-points, bands at 2 k-points): 47 s on 16 vCPUs (AMD EPYC).", "HSE06 single point (46 atoms, 6 k-points, cell with vacuum): 1.8 min on 16 vCPUs (AMD EPYC).", "Together these used 9.1 vCPU-hours.", "These runs were for 3 cuts of its faces together."]}}